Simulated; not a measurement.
{"formula": "SrCa2Ga2Si2", "space_group": "Immm", "property": "relaxed structure and formation energy", "method": {"name": "r²SCAN", "program": "dft", "known_error": "On alloys and other crystals with few anions or none in our tests, it missed measured formation enthalpies by 0.05 eV per atom and volumes by 1.5% on average. Its competing phases and elements may have used any of our builds. Put on one zero, their energies agreed within 0.13 meV per atom in nine of ten, but about one magnetic run in fifty ended in another state."}, "notes": ["A learned potential took the relaxation's first steps, and DFT finished it. No distortion of lower symmetry was looked for, except any that an order of spins or orbitals brings, so the crystal may be unstable against one.", "The hull is built from a list of measured and predicted phases of these elements, in the same method. Most of those were relaxed by a learned potential and then loosely by DFT, which in a few left the potential's cell as it was.", "The states at the Fermi level are averaged over about 0.1 eV.", "The formation energy is relative to fcc Sr (ferromagnetic in r²SCAN, unlike the real metal; the moments lower that metal by about 8 meV per Sr atom), fcc Ca, α-Ga and diamond Si.", "Our list of phases has no other structure of this formula, so none was compared."], "structure": {"cell": {"a": 4.087, "b": 4.614, "c": 18.236}, "sites": [["Sr", "2a", 0, 0, 0], ["Ca", "4j", 0.5, 0, 0.1853], ["Ga", "4i", 0, 0, 0.4319], ["Si", "4j", 0.5, 0, 0.3564]], "relaxed_in": "r²SCAN", "before_relaxation": {"source": "a calculated one, made by putting other elements into a structure from the Materials Project or the Crystallography Open Database and relaxing it with the learned potential PET-OMat", "space_group": "Immm", "cell": {"a": 4.112, "b": 4.595, "c": 18.36}, "sites": [["Sr", "2a", 0, 0, 0], ["Ca", "4j", 0.5, 0, 0.1858], ["Ga", "4i", 0, 0, 0.432], ["Si", "4j", 0.5, 0, 0.3554]]}}, "values": {"formation_energy_eV_per_atom": -0.611, "energy_above_hull_meV_per_atom": 0, "cohesive_energy_eV_per_atom": 3.61, "band_gap_eV": 0.0, "states_at_fermi_level_per_eV_per_atom": 0.23, "unenhanced_sommerfeld_coefficient_mJ_per_K2_per_mol_of_atoms": 0.55, "density_g_per_cm3": 3.51, "volume_Å3_per_atom": 24.56, "magnetic_order": "none", "dimensions_of_bonding": 3, "is_polar": false, "nearest_neighbours_Å": {"Ga–Si": 2.46, "Ca–Si": 3.12, "Sr–Ga": 3.32}, "neighbours": {"Sr": "8 Ga at 3.32 Å, 4 Si at 3.49 Å and 4 Ca at 3.95 Å", "Ca": "5 Si (1 at 3.12 and 4 at 3.17 Å), 2 Ga at 3.15 Å, 4 Ca at 3.88 Å and 2 Sr at 3.95 Å", "Ga": "2 Si at 2.46 Å, 1 Ga at 2.48 Å, 2 Ca at 3.15 Å and 4 Sr at 3.32 Å", "Si": "2 Ga at 2.46 Å (112° apart), 5 Ca (1 at 3.12 and 4 at 3.17 Å) and 2 Sr at 3.49 Å"}, "lowest_mixture_of_other_formulas": [{"formula": "Ca4GaSi3", "space_group": "Pmm2", "share_of_atoms": 0.571, "formation_energy_eV_per_atom": -0.609, "structure_is_from": "the Materials Project"}, {"formula": "Sr2Ga3Si", "space_group": "Fmmm", "share_of_atoms": 0.429, "formation_energy_eV_per_atom": -0.607, "structure_is_from": "OQMD"}], "energy_above_that_mixture_meV_per_atom": -3}, "notes_on_the_results": {"notes": ["No moments survive from a start with parallel spins.", "Its electrons could fill whole bands, but these overlap the next by at least 1.83 eV."]}, "run_times": {"relaxation_and_ground_state": ["The learned potential PET-MAD, first guess at the structure, which DFT may not use (7 atoms): 13 s on 4 vCPUs (AMD EPYC).", "r²SCAN single point, 4 runs (7 atoms): from 8 s (240 k-points, light settings) to 16 s (240 k-points, spin-polarised, light settings) on 4 vCPUs, summing to 52 s.", "r²SCAN relaxation (7 atoms, 243 k-points, 5 steps): 21 s on 4 vCPUs (Intel Xeon 6975P-C).", "r²SCAN single point with band energies (7 atoms, 320 k-points, bands at 239 k-points): 65 s on 4 vCPUs (Intel Xeon Platinum 8259CL).", "Together these used 10 vCPU-minutes."]}}